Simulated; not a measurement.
{"formula": "PbPtF6", "space_group": "R-3m", "property": "spin–orbit splittings at the band edges", "method": {"name": "r²SCAN with spin–orbit coupling", "program": "dft", "known_error": "In our tests on 11 semiconductors with no atom heavier than tellurium, r²SCAN's split-off energies were typically 5% under the measured ones (in Carrier and Wei, arXiv:cond-mat/0403409), while its gaps are usually too narrow, and its spin splittings have had only one test against measurement (Sakano et al., arXiv:1205.3005)."}, "notes": ["The bands, and so the gap, were made self-consistent with spin–orbit coupling, with no atom moved.", "The crystal has an inversion, which with time reversal keeps every level twofold, so no band's spins are split.", "Coordinates of k are in the reciprocal axes of the conventional cell.", "The remaining notes are on the crystal's structure and ground state.", "A real form can lie above another if it is made at high pressure or temperature. DFT can also misrank two forms, as r²SCAN puts rutile above anatase, and hcp Co above bcc.", "In our tests on compounds of Rh, Ir, Pd, Pt or Au with oxygen or a halogen, the gap in r²SCAN was typically 30 to 50% narrower than HSE06's, which may itself be too wide.", "With spin–orbit coupling a gap in r²SCAN is usually too narrow, so it needn't be nearer the real one than the gap without."], "caution": "The crystal's structure or ground state is in some doubt; see the notes after the results.", "values": {"r²SCAN_gap_without_the_coupling_eV": 2.43, "r²SCAN_gap_with_the_coupling_eV": 2.12, "valence_top_at": "zone-boundary point k = (0.5, 0.5, 0)", "conduction_bottom_at": "zone-boundary point k = (0, 1, 0.5)", "valence_spin_splitting_meV": 0, "valence_spin_splitting_coefficient_α_eV_Å": 0, "conduction_spin_splitting_meV": 0, "conduction_spin_splitting_coefficient_α_eV_Å": 0}, "structure": {"cell": {"a": 7.294, "c": 7.094}, "sites": [["Pb", "3a", 0, 0, 0], ["Pt", "3b", 0, 0, 0.5], ["F", "18h", 0.1184, 0.8816, 0.6743]], "relaxed_in": "r²SCAN", "starting_structure": "a calculated one from the Materials Project"}, "ground_state": {"method": "r²SCAN", "program": "dft", "energy_above_hull_meV_per_atom": 9, "magnetic_order": "none"}, "notes_on_the_results": {"notes": ["Without the coupling, neither edge is a threefold level that lies clear of the other bands, so no split-off energy is given.", "The remaining notes are on the crystal's structure and ground state.", "The crystal lies 9 meV per atom above another structure of this formula, one from our own calculations in space group R-3."]}, "run_times": {"this_property": ["r²SCAN+SOC single point with band energies (8 atoms, 100 k-points, with a search for the band edges over many further k-points): 10 s on 16 vCPUs (AMD EPYC)."]}}